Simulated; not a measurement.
{"formula": "BiMnO4", "space_group": "I4_1/a", "property": "relaxed structure and formation energy", "method": {"name": "r²SCAN+U (U = 1.7 eV on Mn)", "program": "dft", "known_error": "On oxides and halides with a U in our tests, it missed measured formation enthalpies by 0.03 eV per atom and volumes by 1% on average. Its competing phases and elements may have used any of our builds. Put on one zero, their energies agreed within 0.13 meV per atom in nine of ten, but about one magnetic run in fifty ended in another state."}, "notes": ["A learned potential took the relaxation's first steps, and DFT finished it. No distortion of lower symmetry was looked for, except any that an order of spins or orbitals brings, so the crystal may be unstable against one.", "The values with spin–orbit coupling rest on a further run, with no atom moved and the spins started along c. All the others leave it out. In our tests on four compounds of Pb, formation energies lay 0.12 eV per atom below measured enthalpies on average without the coupling, and 0.03 below with it.", "The hull is built from a list of measured and predicted phases of these elements, in the same method. Most of those were relaxed by a learned potential and then loosely by DFT, which in a few left the potential's cell as it was.", "The energies of the metals with a U, and of O₂, F₂ and Cl₂, each have a shift that is fitted to measured formation enthalpies.", "The formation energy is relative to rhombohedral Bi, Mn's fitted energy and O₂'s fitted energy.", "Its gap is called direct or indirect in the zone of the magnetic cell, which is twice as large as the crystal's primitive cell and folds its bands.", "In our tests on oxides, the gap in r²SCAN with a U missed measured ones by 0.5 eV on average, and was about as often too wide as too narrow.", "r²SCAN+U can choose the wrong magnetic order, or give one to a crystal that really has none."], "caution": "Some of these results are doubtful; see the notes after them.", "values": {"formation_energy_eV_per_atom": -1.358, "energy_above_hull_meV_per_atom": 188, "band_gap_eV": 1.15, "gap_is_direct": false, "least_direct_gap_eV": 1.25, "density_g_per_cm3": 7.24, "volume_Å3_per_atom": 12.53, "magnetic_order": "antiferromagnetic", "kind_of_order_is_decided_in_this_method": true, "net_moment_μB_per_formula_unit": 0.0, "formation_energy_with_spin_orbit_eV_per_atom": -1.268, "band_gap_with_spin_orbit_eV": 1.07, "dimensions_of_bonding": 3, "is_polar": false, "nearest_neighbours_Å": {"Mn–O": 1.7, "Bi–O": 2.4}, "neighbours": {"Bi": "8 O (4 at 2.40 and 4 at 2.49 Å) [BiO₈ triangular dodecahedron]", "Mn": "4 O at 1.70 Å [MnO₄ tetrahedron, angles 106 to 117°]", "O": "1 Mn at 1.70 Å and 2 Bi at 2.40 and 2.49 Å"}, "shortest_distances_of_other_pairs_Å": {"Bi–Mn": 3.58, "Bi–Bi": 3.87, "Mn–Mn": 3.87}, "lowest_mixture_of_other_formulas": [{"formula": "Bi3Mn3O11", "space_group": "Pn-3", "share_of_atoms": 0.944, "formation_energy_eV_per_atom": -1.637, "structure_is_by_analogy": true}, {"formula": "O2", "share_of_atoms": 0.056}], "energy_above_that_mixture_meV_per_atom": 188}, "structure": {"origin_choice": 2, "cell": {"a": 5.066, "c": 11.721}, "sites": [["Bi", "4a", 0, 0.25, 0.125], ["Mn", "4b", 0, 0.25, 0.625], ["O", "16f", 0.1369, 0.001, 0.2986]], "relaxed_in": "r²SCAN+U (U = 1.7 eV on Mn)", "before_relaxation": {"source": "a calculated one from the Open Quantum Materials Database", "space_group": "I4_1/a", "origin_choice": 2, "cell": {"a": 5.078, "c": 11.648}, "sites": [["Bi", "4a", 0, 0.25, 0.125], ["Mn", "4b", 0, 0.25, 0.625], ["O", "16f", 0.142, 0.0041, 0.2976]]}}, "notes_on_the_results": {"notes": ["Through its 8 O, Bi shares edges with 4 Bi, and corners with 8 Mn. Through its 4 O, Mn shares corners with 8 Bi.", "Another structure of this formula, one built by analogy with a form of BiVO₄, in space group I4_1/amd, lies 14 meV per atom below the crystal. That structure has a formation energy of −1.372 eV per atom and 14.0 Å³ per atom, and is listed with 12 atoms in its primitive cell. On its own mesh of k-points, that structure's gap is zero in r²SCAN+U (a full calculation may find another magnetic order, and a gap that differs by about 1 eV).", "The relaxed crystal is itself among the listed phases, one built by analogy with a form of BiVO₄.", "Occupations of the d shells' natural orbitals, out of 1 for each spin, with U = 1.7 eV on Mn: Mn, majority 0.99, 0.98, 0.49 × 3 and minority 0.38, 0.36 × 2, 0.26, 0.25.", "The electrons with a U may settle in several states, and this is the lowest that a search found in this cell."]}, "run_times": {"relaxation_and_ground_state": ["The learned potential PET-OMat, first guess at the structure, which DFT may not use (12 atoms): 8 s on 4 vCPUs (Intel Xeon).", "r²SCAN+U single point, 12 runs: from 7 s (12 atoms, 75 k-points, spin-polarised) to 22 s (24 atoms, 16 k-points, spin-polarised, light settings) on 4 vCPUs (Intel Xeon), summing to 3.1 min.", "r²SCAN+U single point, 9 runs (spin-polarised): from 8 s (12 atoms, 256 k-points, light settings) to 35 s (24 atoms, 128 k-points) on 16 vCPUs, summing to 2.6 min.", "r²SCAN+U search for the lowest filling of the orbitals, 2 runs (spin-polarised, light settings): 8 s (12 atoms, 16 k-points) and 18 s (24 atoms, 8 k-points) on 4 vCPUs (Intel Xeon).", "r²SCAN+U relaxation (12 atoms, 128 k-points, spin-polarised, 5 steps): 9 s on 16 vCPUs (Intel Xeon).", "r²SCAN+U single point with band energies, 5 runs (24 atoms, spin-polarised): from 11 s (3×3×3 k-mesh, bands at 15 k-points) to 80 s (128 k-points, bands at 128 k-points) on 16 vCPUs (Intel Xeon), summing to 3.6 min.", "r²SCAN+U+SOC single point with band energies (24 atoms, 3×3×3 k-mesh, bands at 15 k-points): 44 s on 16 vCPUs (Intel Xeon).", "Together these used 2.1 vCPU-hours."]}}